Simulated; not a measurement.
{"material": "Pm-3m CuAu₃(100) on P6₃/mmc Pt₂Si₃(10-10)", "family": "joints between two conductors", "design": {"substrate": "Pt2Si3", "film": "CuAu3", "fit": 1}, "method": "One abrupt interface between two stoichiometric slabs in vacuum, at 0 K, with the film strained to the substrate. Indices are on the axes of each space group's standard setting. Each crystal was relaxed beforehand in r²SCAN+rVV10 in VASP. The learned potential PET-MAD ranked its faces and endings, and with D3 chose the arrangement, and but for magnetic metals and some other magnets set the film's thinning and inner displacements and each slab's far face, which DFT holds as they are. r²SCAN+rVV10 in our DFT code (PAW, 480 eV, dipole correction) relaxed up to 6 Å on each side of the interface, and the same atoms of each slab alone, for up to three pairs of endings. The values are those of the pair with the highest work of separation less the cost of its two cuts, which is the potential's less what the bare slabs gain in DFT.", "check_against_measurements": {"summary": "The works were compared with published values for 30 pairs. The 6 pairs of solid elements, whose values rest on estimated surface energies, were 0.27 J/m² off (root mean square), but the 24 of a metal on a carbide, nitride or boride, mostly measured as liquid drops and then raised by 28% (the median by which the solid metals' calculated surface energies exceed their liquids' measured surface tensions), were 1.3 J/m² too high on average, and their differences hardly beat predicting none (1.15 against 1.26 J/m²). The work functions of 41 faces, nearly all of elements, were 0.31 eV off, and 0.11 eV too low on average. Works between other compounds, and the distance, are unchecked. About a fifth of the library was added after this comparison: most of its magnets, ordered alloys and semimetals, every crystal of over 24 atoms, and those with Pr, Nd or a noble gas.", "properties": {"work of separation": {"bar": "missed, with an error in a change of 1.18 J/m², against a bar of 0.45 and 1.44 for predicting no change", "least_change_taken_as_resolved": "1.45 J/m²"}, "contact potential": {"bar": "missed, with an error in a change of 0.41 eV, against a bar of 0.30 and 0.82 for predicting no change", "least_change_taken_as_resolved": "0.45 eV"}}}, "warnings": ["Nothing tests how far the two crystals would react in time, or whether this interface could be grown. Other faces, endings or oxygen contents can give very different values."], "substrate": {"formula": "Pt2Si3", "space_group": "P6_3/mmc", "lattice_lengths_A": [3.903, 3.903, 12.003], "face": "(10-10)", "cells_in_the_ending": 1, "outer_planes_before_relaxing": "Si, Pt₂Si₂ at 1.1 Å, Pt₂Si₂ at 2.3 Å (the cut goes through a plane of Si₂, and leaves it partly filled, with Si)", "on_the_relaxed_bare_face": "each element's outermost atom lies at a depth of 0.0 Å for Si and 0.8 Å for Pt", "bare_work_function_eV": 4.97}, "film": {"formula": "CuAu3", "space_group": "Pm-3m", "lattice_lengths_A": [3.999, 3.999, 3.999], "face": "(100)", "cells_in_the_ending": 1, "outer_planes_before_relaxing": "CuAu, Au₂ at 2.0 Å", "on_the_relaxed_bare_face": "each element's outermost atom lies at a depth of 0.0 Å for Au and 0.2 Å for Cu", "note": "The lattice lengths are the unstrained crystal's, and the bare levels the strained film's.", "bare_work_function_eV": 5.0}, "fit": "3 cells of CuAu₃(100) on 1 of Pt₂Si₃(10-10), with [010] along [1-210], in 46.8 Å² and 76 atoms; the film is strained by +0.1% and −2.4% in the plane and +2.0% along its normal", "values": {"work_of_separation_J_per_m2": 2.55, "shortest_distance_across_A": 2.26, "contact_potential_eV": 0.03}, "standard_errors": {}, "definitions": {"work_of_separation_J_per_m2": "The energy to part the interface into two relaxed slabs, with the film still strained.", "shortest_distance_across_A": "The shortest distance between an atom of the substrate and one of the film.", "contact_potential_eV": "The film's work function less the substrate's, on the bare faces that join."}, "search": ["the learned potential PET-MAD, with D3's dispersion, relaxed 32 placings of 2 pairs of endings, and has a work of separation of 2.67 J/m² for this one", "Pt₂Si₃ ends, before relaxing and in one cell of its face, in Si, Pt₂Si₂ at 1.1 Å, Pt₂Si₂ at 2.3 Å (the cut goes through a plane of Si₂, and leaves it partly filled, with Si)", "CuAu₃ ends, before relaxing and in one cell of its face, in CuAu, Au₂ at 2.0 Å"], "other_endings": ["in the same DFT with CuAu₃ ending in Au₂, CuAu at 2.0 Å, which ranks 0.31 J/m² behind: contact potential +0.12 eV and work of separation 2.25 J/m², with a bare work function of 5.09 eV for CuAu₃ and Au–Si nearest across (its joined cell's furthest atom, of Si, moved 0.49 Å)"], "bonding": "shortest distance across 2.26 Å (Cu–Si, the film's atom first); contacts within 1.17 times their covalent radii and 0.7 Å of both atoms' shortest: Cu–Si 8.5 per nm² at 2.26–2.45 Å, Au–Si 4.3 per nm² at 2.47–2.48 Å, Cu–Pt 4.3 per nm² at 2.80–2.83 Å, Au–Pt 12.8 per nm² at 2.96–3.02 Å", "structure": {"cell_A": [[3.903, 0.0, 0.0], [0.0, 12.003, 0.0], [0.0, 0.0, 38.4]], "symbols": "Si Pt Pt Si Si Pt Pt Si Si Si Si Pt Pt Si Si Pt Pt Si Si Si Si Pt Pt Si Si Pt Pt Si Si Si Si Pt Pt Si Si Pt Pt Si Si Si Au Au Cu Au Au Au Cu Au Au Au Cu Au Au Au Cu Au Au Au Cu Au Au Au Cu Au Au Au Cu Au Au Au Cu Au Au Au Cu Au", "substrate_atoms": 40, "positions_from_the_learned_potential_A": [[3.9, 9.01, 7.14], [1.95, 10.37, 7.85], [1.95, 7.65, 7.86], [1.95, 5.26, 7.88], [1.95, 0.76, 7.88], [3.9, 1.65, 8.96], [3.9, 4.37, 8.96], [3.9, 6.77, 8.95], [3.9, 11.25, 8.95], [1.95, 9.0, 10.1], [1.95, 3.01, 9.98], [3.9, 10.36, 11.18], [0.0, 7.65, 11.19], [0.0, 5.22, 11.19], [3.9, 0.78, 11.19], [1.95, 1.64, 12.3], [1.95, 4.36, 12.3], [1.95, 6.78, 12.3], [1.95, 11.23, 12.3], [3.9, 9.0, 13.43], [3.9, 3.0, 13.43], [1.94, 10.35, 14.55], [1.96, 7.65, 14.56], [1.96, 5.23, 14.54], [1.93, 0.77, 14.54], [3.88, 1.65, 15.67], [0.01, 4.36, 15.66], [0.01, 6.77, 15.65], [3.89, 11.23, 15.64], [1.95, 9.0, 16.82], [1.95, 2.98, 16.78], [3.9, 10.34, 17.85], [3.9, 7.65, 17.86], [0.0, 5.27, 17.87], [3.89, 0.72, 17.87], [1.93, 1.59, 18.96], [1.96, 4.38, 18.94], [1.95, 6.8, 19.02], [1.95, 11.17, 19.03], [3.9, 3.01, 19.89], [1.94, 5.05, 31.26], [3.89, 7.05, 31.24], [1.94, 7.06, 29.27], [3.89, 5.05, 29.23], [1.94, 5.06, 27.21], [3.89, 7.06, 27.21], [1.94, 7.06, 25.16], [3.89, 5.09, 25.18], [1.94, 5.09, 23.14], [3.89, 7.12, 23.09], [1.93, 7.28, 21.22], [3.89, 5.25, 21.03], [1.94, 1.05, 31.26], [3.89, 3.05, 31.24], [1.94, 3.06, 29.27], [3.89, 1.05, 29.23], [1.94, 1.06, 27.21], [3.89, 3.06, 27.21], [1.94, 3.06, 25.17], [3.89, 1.03, 25.18], [1.94, 1.01, 23.15], [3.89, 3.06, 23.21], [1.94, 3.04, 21.36], [3.88, 0.82, 21.05], [1.94, 9.05, 31.26], [3.89, 11.05, 31.24], [1.94, 11.06, 29.27], [3.89, 9.06, 29.23], [1.94, 9.06, 27.21], [3.89, 11.06, 27.21], [1.94, 11.04, 25.17], [3.89, 9.04, 25.19], [1.94, 9.05, 23.12], [3.89, 10.98, 23.14], [1.93, 10.86, 21.26], [3.88, 9.08, 20.49]], "relaxed_positions_A": [[3.9, 9.01, 7.14], [1.95, 10.37, 7.85], [1.95, 7.65, 7.86], [1.95, 5.26, 7.88], [1.95, 0.76, 7.88], [3.9, 1.65, 8.96], [3.9, 4.37, 8.96], [3.9, 6.77, 8.95], [3.9, 11.25, 8.95], [1.95, 9.0, 10.1], [1.95, 3.01, 9.98], [3.9, 10.36, 11.18], [0.0, 7.65, 11.19], [0.0, 5.22, 11.19], [3.9, 0.78, 11.19], [1.95, 1.64, 12.3], [1.95, 4.36, 12.3], [1.95, 6.78, 12.3], [1.95, 11.23, 12.3], [3.9, 9.0, 13.43], [3.9, 3.0, 13.43], [1.93, 10.36, 14.55], [1.97, 7.65, 14.56], [1.98, 5.24, 14.55], [1.92, 0.77, 14.55], [3.86, 1.65, 15.66], [0.03, 4.35, 15.65], [0.02, 6.78, 15.66], [3.88, 11.23, 15.66], [1.95, 9.01, 16.84], [1.95, 2.98, 16.81], [3.9, 10.34, 17.86], [3.9, 7.66, 17.87], [0.01, 5.27, 17.87], [3.88, 0.73, 17.89], [1.93, 1.6, 18.98], [1.96, 4.39, 18.95], [1.95, 6.82, 19.02], [1.94, 11.16, 19.02], [3.9, 3.02, 19.93], [1.94, 5.04, 31.29], [3.89, 7.04, 31.27], [1.94, 7.05, 29.3], [3.89, 5.05, 29.26], [1.94, 5.05, 27.24], [3.89, 7.05, 27.24], [1.94, 7.07, 25.19], [3.89, 5.09, 25.21], [1.94, 5.1, 23.18], [3.89, 7.12, 23.13], [1.94, 7.25, 21.24], [3.9, 5.21, 21.1], [1.94, 1.04, 31.29], [3.89, 3.04, 31.27], [1.94, 3.05, 29.3], [3.89, 1.04, 29.26], [1.94, 1.05, 27.24], [3.89, 3.05, 27.24], [1.94, 3.05, 25.22], [3.89, 1.01, 25.21], [1.94, 0.99, 23.19], [3.89, 3.05, 23.26], [1.94, 3.04, 21.41], [3.88, 0.86, 21.11], [1.94, 9.04, 31.29], [3.89, 11.04, 31.27], [1.94, 11.05, 29.3], [3.89, 9.05, 29.26], [1.94, 9.05, 27.24], [3.89, 11.05, 27.24], [1.94, 11.02, 25.2], [3.89, 9.04, 25.2], [1.94, 9.04, 23.13], [3.89, 10.97, 23.15], [1.94, 10.85, 21.26], [3.89, 9.05, 20.52]], "largest_force_eV_per_A": 0.019}, "run_times": ["structure search with the learned potential PET-MAD and D3 (76 atoms): 190 s on 16 vCPUs (AMD EPYC).", "r²SCAN+rVV10 relaxation of a slab in our DFT code, 5 runs (36 to 76 atoms): 28 to 166 s each on 16 vCPUs (AMD EPYC).", "r²SCAN+rVV10 single point of a slab in our DFT code, 5 runs (36 to 76 atoms): 39 to 235 s each on 16 vCPUs (AMD EPYC, Intel Xeon)."]}